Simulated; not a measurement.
{"material": "PbTiO₃/BaTiO₃ on BaTiO₃(001)", "family": "junctions of perovskite oxides", "design": {"substrate": "BaTiO3", "face": "001", "first": "PbTiO3", "second": "BaTiO3"}, "junction": "PbTiO₃/BaTiO₃ on BaTiO₃(001)", "structure": "perovskite", "substrate": "BaTiO₃", "face": "(001)", "method": {"program": "dft", "version": "0.2.0 for most permittivities and relaxations of superlattices", "settings": "PAW at 520 eV. Each layer is relaxed in r²SCAN as a strained bulk crystal. Its band edges are those of a dielectric-dependent hybrid, which is PBE0 with its share of exact exchange set once to the inverse of the layer's electronic permittivity in r²SCAN. r²SCAN adds the shifts from a finer k-mesh and from spin–orbit coupling. The potentials at the atoms of an r²SCAN superlattice line up the two layers, whose middles are held while the interfaces relax, and the barriers are the mean of its two interfaces'."}, "check_against_measurements": {"summary": "The barrier for holes was compared with five measured junctions (Schafranek et al., 2011; Treske et al., 2015; Baniecki et al., 2017; Kim et al., 2019; Hoffmann et al., 2026), which are too few for a verdict. Two of the five are photoemission values that their authors think 0.3 and 0.4 eV too small, and two more junctions were left out since laboratories disagree. Its mean error was 0.58 eV in a value, more than the measured values' mean size of 0.34 eV, and 0.43 eV in a change between two junctions, which beats predicting no change (0.73 eV) only through one of the five. Two barriers calculated as 1.1 eV were measured as 0.16 and 0.30 eV, and one calculated as −0.54 eV as 0.15 eV. HSE06, which hadn't been chosen beforehand, did better on the same five, with 0.37 eV in a value and 0.16 eV in a change. The barrier for electrons did worse than predicting no change, with a mean error of 1.2 eV on six junctions, whose values were derived from valence offsets and gaps, or from tunnelling fits that their authors call underestimates (Kim et al., 2017 and 2019; Cho et al., 2021). Alloys and the gaps are unchecked.", "properties": {"barrier for holes": {"bar": "missed, with too few cases, an error in a change of 0.43 eV, against a bar of 0.35 and 0.73 for predicting no change, and an error in a value of 0.58 eV, against a bar of 0.17", "least_change_taken_as_resolved": "0.75 eV"}}, "failed": {"barrier for electrons": "an error in a change of 0.83 eV, against a bar of 0.13 and 0.27 for predicting no change"}}, "warnings": "An alloy is one small ordered cell, the interfaces are undoped, and the atoms don't vibrate. Whether a layer could be grown, or would relax its strain, separate or take another structure, is untested. Each bulk layer keeps a centre of inversion, so a ferroelectric is calculated unpolarised. The superlattice's free planes can polarise. In five junctions with a titanate, barring their moves in the plane changed the r²SCAN line-up by up to 0.05 eV. Relaxed in the DFT code's r²SCAN, eleven alloys' lattice constants lay from 0.1% below to 0.8% above the interpolated ones, so an alloy's strains can be out by that much. Two B cations in equal amounts are in rock-salt order, whose gap may be far from a random alloy's. The layers share an AO plane at one interface and a BO₂ plane at the other, and the barriers are the mean of the two. Those planes leave no charge even where the cations' valences differ, so any electron gas is left out.", "definitions": "The barrier for electrons is the second layer's conduction edge less the first's, and that for holes is the first's valence edge less the second's. Of the four methods, the last is the result, and the only one that the check against measurements speaks of. The substrate only sets the lattice in the plane. Strain is positive under tension, against a lattice that in an alloy is interpolated linearly between calculated ones.", "barriers_from_the_first_layer_into_the_second_eV": {"r²SCAN": {"electrons": -0.149, "holes": 0.566}, "HSE06": {"electrons": -0.234, "holes": 0.882}, "dielectric-dependent hybrid": {"electrons": -0.103, "holes": 0.918}, "that hybrid with spin–orbit coupling": {"electrons": -0.078, "holes": 0.905}}, "calculated_alignment": "between straddling and staggered, as one barrier is under 0.1 eV", "layers": [{"material": "PbTiO₃", "is_an_ordered_model_of_an_alloy": false, "strains_along_the_cell_vectors_in_the_plane_percent": [1.53, 1.53], "principal_strains_in_the_plane_percent": [1.53, 1.53], "strain_along_the_growth_percent": -1.3, "mean_bonds_A": {"Ti–O": 1.983}, "mean_B_O_B_angles_degrees": {"in the plane": 173.4, "across the plane": 171.2}, "electronic_permittivity_r2scan": 7.62, "share_of_exact_exchange": 0.131, "orbitals_of_the_edges_r2scan": {"valence": {"O 2p": 0.74, "Pb 6s": 0.259}, "conduction": {"Ti 3d": 0.997}}, "gap_eV": {"r²SCAN": 1.756, "HSE06": 2.574, "dielectric-dependent hybrid": 2.388, "that hybrid with spin–orbit coupling": 2.36}, "structure_before_relaxing_A": {"symbols": ["O", "O", "O", "O", "O", "O", "O", "O", "O", "O", "O", "O", "Ti", "Ti", "Ti", "Ti", "Pb", "Pb", "Pb", "Pb"], "cell": [[5.649, 0.0, 0.0], [0.0, 5.649, 0.0], [0.0, 0.0, 7.797742]], "positions": [[1.271025, 1.553475, -0.194936], [4.095525, 1.271025, 0.194936], [1.553475, 4.377975, -0.194936], [4.377975, 4.095525, 0.194936], [0.282461, 0.0, 1.949436], [2.542039, 2.8245, 1.949436], [1.271025, 1.553475, 4.093807], [4.095525, 1.271025, 3.703935], [1.553475, 4.377975, 4.093807], [4.377975, 4.095525, 3.703935], [-0.282461, 0.0, 5.848307], [3.106961, 2.8245, 5.848307], [0.0, 0.0, 0.0], [2.8245, 2.8245, 0.0], [0.0, 0.0, 3.898871], [2.8245, 2.8245, 3.898871], [2.8245, 0.0, 1.949436], [0.0, 2.8245, 1.949436], [2.8245, 0.0, 5.848307], [0.0, 2.8245, 5.848307]]}, "structure_after_relaxing_A": {"symbols": ["O", "O", "O", "O", "O", "O", "O", "O", "O", "O", "O", "O", "Ti", "Ti", "Ti", "Ti", "Pb", "Pb", "Pb", "Pb"], "cell": [[5.649, 0.0, 0.0], [0.0, 5.649, 0.0], [0.0, 0.0, 7.766584]], "positions": [[1.408932, 1.415594, 7.651826], [4.233432, 1.408906, 0.114759], [1.415568, 4.240094, 7.651826], [4.240068, 4.233406, 0.114759], [0.149942, 0.001552, 1.941646], [2.674558, 2.826052, 1.941646], [1.408932, 1.415594, 3.998051], [4.233432, 1.408906, 3.768533], [1.415568, 4.240094, 3.998051], [4.240068, 4.233406, 3.768533], [5.499058, -0.001552, 5.824938], [2.974442, 2.822948, 5.824938], [0.0, -0.0, 0.0], [2.8245, 2.8245, 0.0], [0.0, -0.0, 3.883292], [2.8245, 2.8245, 3.883292], [2.846074, -0.003285, 1.941646], [-0.021574, 2.821215, 1.941646], [2.802926, 0.003285, 5.824938], [0.021574, 2.827785, 5.824938]]}}, {"material": "BaTiO₃", "is_an_ordered_model_of_an_alloy": false, "strains_along_the_cell_vectors_in_the_plane_percent": [0.0, 0.0], "principal_strains_in_the_plane_percent": [0.0, 0.0], "strain_along_the_growth_percent": -0.01, "mean_bonds_A": {"Ti–O": 1.997}, "mean_B_O_B_angles_degrees": {"in the plane": 180.0, "across the plane": 180.0}, "electronic_permittivity_r2scan": 6.04, "share_of_exact_exchange": 0.165, "orbitals_of_the_edges_r2scan": {"valence": {"O 2p": 1.0}, "conduction": {"Ti 3d": 1.0}}, "gap_eV": {"r²SCAN": 2.173, "HSE06": 3.222, "dielectric-dependent hybrid": 3.203, "that hybrid with spin–orbit coupling": 3.187}, "structure_before_relaxing_A": {"symbols": ["O", "O", "O", "O", "O", "O", "O", "O", "O", "O", "O", "O", "Ti", "Ti", "Ti", "Ti", "Ba", "Ba", "Ba", "Ba"], "cell": [[5.649, 0.0, 0.0], [0.0, 5.649, 0.0], [0.0, 0.0, 7.988]], "positions": [[1.271025, 1.553475, -0.199722], [4.095525, 1.271025, 0.199722], [1.553475, 4.377975, -0.199722], [4.377975, 4.095525, 0.199722], [0.282418, 0.0, 1.997], [2.542082, 2.8245, 1.997], [1.271025, 1.553475, 4.193722], [4.095525, 1.271025, 3.794278], [1.553475, 4.377975, 4.193722], [4.377975, 4.095525, 3.794278], [-0.282418, 0.0, 5.991], [3.106918, 2.8245, 5.991], [0.0, 0.0, 0.0], [2.8245, 2.8245, 0.0], [0.0, 0.0, 3.994], [2.8245, 2.8245, 3.994], [2.8245, 0.0, 1.997], [0.0, 2.8245, 1.997], [2.8245, 0.0, 5.991], [0.0, 2.8245, 5.991]]}, "structure_after_relaxing_A": {"symbols": ["O", "O", "O", "O", "O", "O", "O", "O", "O", "O", "O", "O", "Ti", "Ti", "Ti", "Ti", "Ba", "Ba", "Ba", "Ba"], "cell": [[5.649, 0.0, 0.0], [0.0, 5.649, 0.0], [0.0, 0.0, 7.987592]], "positions": [[1.412402, 1.412211, 7.987475], [4.236902, 1.412289, 0.000116], [1.412098, 4.236711, 7.987475], [4.236598, 4.236789, 0.000116], [0.000198, -4.3e-05, 1.996898], [2.824302, 2.824457, 1.996898], [1.412402, 1.412211, 3.993912], [4.236902, 1.412289, 3.99368], [1.412098, 4.236711, 3.993912], [4.236598, 4.236789, 3.99368], [5.648802, 4.3e-05, 5.990694], [2.824698, 2.824543, 5.990694], [0.0, 0.0, -0.0], [2.8245, 2.8245, -0.0], [-0.0, 0.0, 3.993796], [2.8245, 2.8245, 3.993796], [2.824537, -9e-06, 1.996898], [-3.7e-05, 2.824491, 1.996898], [2.824463, 9e-06, 5.990694], [3.7e-05, 2.824509, 5.990694]]}}], "superlattice": {"thicknesses_A": {"BaTiO₃": 22.0, "PbTiO₃": 25.2}, "atoms_held": [1, 3, 6, 8, 11, 14, 17, 20, 23, 26, 29, 31, 34, 36, 39, 42, 45, 48, 51, 53, 56, 59, 63, 66, 70, 73, 76, 79, 82, 85, 89, 92, 95, 98, 102, 105, 108, 111, 115, 118], "structure_before_relaxing_A": {"symbols": ["O", "O", "O", "O", "O", "O", "O", "O", "O", "O", "O", "O", "O", "O", "O", "O", "O", "O", "O", "O", "O", "O", "O", "O", "O", "O", "O", "O", "O", "O", "O", "O", "O", "Ti", "Ti", "Ti", "Ti", "Ti", "Ti", "Ti", "Ti", "Ti", "Ti", "Ti", "Ba", "Ba", "Ba", "Ba", "Ba", "Ba", "Ba", "Ba", "Ba", "Ba", "Ba", "O", "O", "O", "O", "O", "O", "O", "O", "O", "O", "O", "O", "O", "O", "O", "O", "O", "O", "O", "O", "O", "O", "O", "O", "O", "O", "O", "O", "O", "O", "O", "O", "O", "O", "O", "O", "O", "O", "O", "Ti", "Ti", "Ti", "Ti", "Ti", "Ti", "Ti", "Ti", "Ti", "Ti", "Ti", "Ti", "Ti", "Pb", "Pb", "Pb", "Pb", "Pb", "Pb", "Pb", "Pb", "Pb", "Pb", "Pb", "Pb", "Pb"], "cell": [[5.649, 0.0, 0.0], [0.0, 5.649, 0.0], [0.0, 0.0, 47.207276]], "positions": [[1.412402, 1.412211, 47.207159], [1.412402, 1.412211, 7.987475], [1.412402, 1.412211, 15.975067], [4.236902, 1.412289, 7.987708], [4.236902, 1.412289, 15.9753], [1.412098, 4.236711, 47.207159], [1.412098, 4.236711, 7.987475], [1.412098, 4.236711, 15.975067], [4.236598, 4.236789, 7.987708], [4.236598, 4.236789, 15.9753], [0.000198, 5.648957, 1.996898], [0.000198, 5.648957, 9.98449], [0.000198, 5.648957, 17.972082], [2.824302, 2.824457, 1.996898], [2.824302, 2.824457, 9.98449], [2.824302, 2.824457, 17.972082], [1.412402, 1.412211, 3.993912], [1.412402, 1.412211, 11.981504], [1.412402, 1.412211, 19.969096], [4.236902, 1.412289, 3.99368], [4.236902, 1.412289, 11.981272], [4.236902, 1.412289, 19.968864], [1.412098, 4.236711, 3.993912], [1.412098, 4.236711, 11.981504], [1.412098, 4.236711, 19.969096], [4.236598, 4.236789, 3.99368], [4.236598, 4.236789, 11.981272], [4.236598, 4.236789, 19.968864], [5.648802, 4.3e-05, 5.990694], [5.648802, 4.3e-05, 13.978286], [2.824698, 2.824543, 5.990694], [2.824698, 2.824543, 13.978286], [2.824698, 2.824543, 21.965878], [-0.0, -0.0, 0.0], [-0.0, -0.0, 7.987592], [-0.0, -0.0, 15.975184], [2.8245, 2.8245, 7.987592], [2.8245, 2.8245, 15.975184], [-0.0, -0.0, 3.993796], [-0.0, -0.0, 11.981388], [-0.0, -0.0, 19.96898], [2.8245, 2.8245, 3.993796], [2.8245, 2.8245, 11.981388], [2.8245, 2.8245, 19.96898], [2.824537, 5.648991, 1.996898], [2.824537, 5.648991, 9.98449], [2.824537, 5.648991, 17.972082], [5.648963, 2.824491, 1.996898], [5.648963, 2.824491, 9.98449], [5.648963, 2.824491, 17.972082], [2.824463, 9e-06, 5.990694], [2.824463, 9e-06, 13.978286], [3.7e-05, 2.824509, 5.990694], [3.7e-05, 2.824509, 13.978286], [3.7e-05, 2.824509, 21.965878], [1.408932, 1.415594, 23.792766], [1.408932, 1.415594, 31.55935], [1.408932, 1.415594, 39.325934], [4.233432, 1.408906, 24.022283], [4.233432, 1.408906, 31.788867], [4.233432, 1.408906, 39.555451], [4.233432, 1.408906, 0.114759], [1.415568, 4.240094, 23.792766], [1.415568, 4.240094, 31.55935], [1.415568, 4.240094, 39.325934], [4.240068, 4.233406, 24.022283], [4.240068, 4.233406, 31.788867], [4.240068, 4.233406, 39.555451], [4.240068, 4.233406, 0.114759], [0.149942, 0.001552, 25.84917], [0.149942, 0.001552, 33.615754], [0.149942, 0.001552, 41.382338], [2.674558, 2.826052, 25.84917], [2.674558, 2.826052, 33.615754], [2.674558, 2.826052, 41.382338], [1.408932, 1.415594, 27.905575], [1.408932, 1.415594, 35.672159], [1.408932, 1.415594, 43.438743], [4.233432, 1.408906, 27.676057], [4.233432, 1.408906, 35.442641], [4.233432, 1.408906, 43.209225], [1.415568, 4.240094, 27.905575], [1.415568, 4.240094, 35.672159], [1.415568, 4.240094, 43.438743], [4.240068, 4.233406, 27.676057], [4.240068, 4.233406, 35.442641], [4.240068, 4.233406, 43.209225], [5.499058, 5.647448, 21.965878], [5.499058, 5.647448, 29.732462], [5.499058, 5.647448, 37.499046], [5.499058, 5.647448, 45.26563], [2.974442, 2.822948, 29.732462], [2.974442, 2.822948, 37.499046], [2.974442, 2.822948, 45.26563], [-0.0, -0.0, 23.907524], [-0.0, -0.0, 31.674108], [-0.0, -0.0, 39.440692], [2.8245, 2.8245, 23.907524], [2.8245, 2.8245, 31.674108], [2.8245, 2.8245, 39.440692], [2.8245, 2.8245, -0.0], [-0.0, -0.0, 27.790816], [-0.0, -0.0, 35.5574], [-0.0, -0.0, 43.323984], [2.8245, 2.8245, 27.790816], [2.8245, 2.8245, 35.5574], [2.8245, 2.8245, 43.323984], [2.846074, 5.645715, 25.84917], [2.846074, 5.645715, 33.615754], [2.846074, 5.645715, 41.382338], [5.627426, 2.821215, 25.84917], [5.627426, 2.821215, 33.615754], [5.627426, 2.821215, 41.382338], [2.802926, 0.003285, 21.965878], [2.802926, 0.003285, 29.732462], [2.802926, 0.003285, 37.499046], [2.802926, 0.003285, 45.26563], [0.021574, 2.827785, 29.732462], [0.021574, 2.827785, 37.499046], [0.021574, 2.827785, 45.26563]]}, "structure_after_relaxing_A": {"symbols": ["O", "O", "O", "O", "O", "O", "O", "O", "O", "O", "O", "O", "O", "O", "O", "O", "O", "O", "O", "O", "O", "O", "O", "O", "O", "O", "O", "O", "O", "O", "O", "O", "O", "Ti", "Ti", "Ti", "Ti", "Ti", "Ti", "Ti", "Ti", "Ti", "Ti", "Ti", "Ba", "Ba", "Ba", "Ba", "Ba", "Ba", "Ba", "Ba", "Ba", "Ba", "Ba", "O", "O", "O", "O", "O", "O", "O", "O", "O", "O", "O", "O", "O", "O", "O", "O", "O", "O", "O", "O", "O", "O", "O", "O", "O", "O", "O", "O", "O", "O", "O", "O", "O", "O", "O", "O", "O", "O", "O", "Ti", "Ti", "Ti", "Ti", "Ti", "Ti", "Ti", "Ti", "Ti", "Ti", "Ti", "Ti", "Ti", "Pb", "Pb", "Pb", "Pb", "Pb", "Pb", "Pb", "Pb", "Pb", "Pb", "Pb", "Pb", "Pb"], "cell": [[5.649, 0.0, 0.0], [0.0, 5.649, 0.0], [0.0, 0.0, 47.207276]], "positions": [[1.411647, 1.338064, 47.213184], [1.412402, 1.412211, 7.987475], [1.466662, 1.429953, 15.972466], [4.236902, 1.412289, 7.987708], [4.292828, 1.393116, 15.972147], [1.423578, 4.163155, 47.219369], [1.412098, 4.236711, 7.987475], [1.46633, 4.21806, 15.974115], [4.236598, 4.236789, 7.987708], [4.292095, 4.254845, 15.971363], [0.007886, 5.651873, 2.016323], [0.000198, 5.648957, 9.98449], [0.001386, 5.646285, 17.965632], [2.820675, 2.826952, 2.016088], [2.824302, 2.824457, 9.98449], [2.828956, 2.821689, 17.96147], [1.433166, 1.466332, 4.009212], [1.412402, 1.412211, 11.981504], [1.352025, 1.387822, 19.947025], [4.217077, 1.467018, 4.006085], [4.236902, 1.412289, 11.981272], [4.169064, 1.411099, 19.971129], [1.392993, 4.291189, 4.009812], [1.412098, 4.236711, 11.981504], [1.363965, 4.238897, 19.947836], [4.258025, 4.291082, 4.005353], [4.236598, 4.236789, 11.981272], [4.182202, 4.205797, 19.952779], [5.648486, 0.014598, 6.003824], [5.648802, 4.3e-05, 13.978286], [2.825633, 2.839139, 6.003739], [2.824698, 2.824543, 13.978286], [2.808882, 2.765279, 21.929439], [-0.006858, 0.131487, 0.021791], [0.0, 0.0, 7.987592], [-0.095027, -0.000695, 15.970399], [2.8245, 2.8245, 7.987592], [2.72763, 2.825008, 15.973717], [0.001944, -0.10029, 4.005376], [0.0, 0.0, 11.981388], [0.136131, 0.006774, 19.950093], [2.825441, 2.724198, 4.00562], [2.8245, 2.8245, 11.981388], [2.92378, 2.856022, 19.957429], [2.824503, 5.65449, 2.014401], [2.824537, 5.648991, 9.98449], [2.836587, 5.654943, 17.969704], [5.651346, 2.829905, 2.014371], [5.648963, 2.824491, 9.98449], [5.648796, 2.822568, 17.95796], [2.825273, -0.016109, 6.008551], [2.824463, 9e-06, 13.978286], [0.00047, 2.808393, 6.008574], [3.7e-05, 2.824509, 13.978286], [0.049817, 2.844724, 21.929545], [1.358328, 1.367872, 23.87423], [1.408932, 1.415594, 31.55935], [1.418708, 1.327764, 39.354916], [4.157939, 1.351105, 23.899231], [4.233432, 1.408906, 31.788867], [4.235919, 1.346196, 39.513161], [4.248282, 1.341904, 0.035418], [1.359932, 4.197745, 23.909736], [1.415568, 4.240094, 31.55935], [1.413483, 4.154127, 39.35209], [4.186929, 4.185112, 23.897984], [4.240068, 4.233406, 31.788867], [4.245622, 4.169035, 39.517387], [4.236146, 4.165915, 0.031093], [-0.047778, -0.088855, 25.842515], [0.149942, 0.001552, 33.615754], [0.087906, -0.120346, 41.390078], [2.716886, 2.723003, 25.842542], [2.674558, 2.826052, 33.615754], [2.750915, 2.702774, 41.389937], [1.378385, 1.346512, 27.863316], [1.408932, 1.415594, 35.672159], [1.431308, 1.321484, 43.371729], [4.193491, 1.334298, 27.741445], [4.233432, 1.408906, 35.442641], [4.229391, 1.318838, 43.297565], [1.36861, 4.146932, 27.832841], [1.415568, 4.240094, 35.672159], [1.408136, 4.149027, 43.370033], [4.216022, 4.172497, 27.749285], [4.240068, 4.233406, 35.442641], [4.259319, 4.140089, 43.29736], [5.535713, 5.640078, 21.92439], [5.511469, 5.570283, 29.73283], [5.499058, 5.647448, 37.499046], [5.624385, 5.52623, 45.281002], [2.905288, 2.744516, 29.732014], [2.974442, 2.822948, 37.499046], [2.866573, 2.702957, 45.281006], [0.136596, 0.054046, 23.896655], [0.0, 0.0, 31.674108], [-0.021101, 0.135595, 39.436311], [2.906987, 2.914529, 23.889575], [2.8245, 2.8245, 31.674108], [2.840807, 2.960382, 39.436071], [2.82539, 2.956547, 0.022069], [0.027666, 0.142179, 27.795962], [0.0, 0.0, 35.5574], [-0.001943, 0.157456, 43.3335], [2.884349, 2.963016, 27.789351], [2.8245, 2.8245, 35.5574], [2.817901, 2.981912, 43.333362], [3.015958, 5.876642, 25.810206], [2.846074, 5.645715, 33.615754], [2.794208, 5.922978, 41.38964], [5.826702, 3.047794, 25.874282], [5.627426, 2.821215, 33.615754], [5.652217, 3.098755, 41.390386], [3.055718, 0.140483, 21.932029], [2.871231, 0.190403, 29.731074], [2.802926, 0.003285, 37.499046], [2.810717, 0.270573, 45.2803], [0.089078, 3.006216, 29.743488], [0.021574, 2.827785, 37.499046], [-0.016037, 3.093926, 45.27919]]}}, "run_times": ["r²SCAN relaxation of a strained layer in the DFT code, 4 runs (20 atoms): 22 to 50 s each on 16 vCPUs (AMD EPYC, Intel Xeon).", "r²SCAN bands and permittivity of a strained layer in the DFT code, 2 runs (20 atoms): 106 to 129 s each on 16 vCPUs (Intel Xeon).", "r²SCAN, HSE06, dielectric-dependent hybrid and spin–orbit levels of a strained layer in the DFT code, 2 runs (20 atoms): 105 to 122 s each on 16 vCPUs (AMD EPYC).", "r²SCAN relaxation of the superlattice (120 atoms): 530 s on 16 vCPUs (Intel Xeon)."]}